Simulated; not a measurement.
{"formula": "La2YP3", "space_group": "I4/mmm", "property": "band gap", "method": {"name": "HSE06, without phonons or spin–orbit coupling", "program": "dft", "known_error": "In our tests HSE06 closed several narrow gaps, of up to 0.3 eV, and an optical one of 0.75 eV. A zero can also be false where the real crystal has a lower symmetry."}, "caution": "The crystal's structure or ground state is in some doubt; see the notes after the results.", "structure": {"cell": {"a": 4.201, "c": 17.76}, "sites": [["La", "4e", 0, 0, 0.3351], ["Y", "2a", 0, 0, 0], ["P", "2b", 0, 0, 0.5], ["P", "4e", 0, 0, 0.1623]], "relaxed_in": "r²SCAN+rVV10", "starting_structure": "a calculated one from the Alexandria database"}, "values": {"band_gap_eV": 0.0}, "ground_state": {"method": "r²SCAN+rVV10", "program": "dft", "energy_above_hull_meV_per_atom": 36, "band_gap_eV": 0.0, "magnetic_order": "none"}, "notes_on_the_results": {"notes": ["The bands touch, cross or nearly do, so any gap is under 0.05 eV.", "The band edges aren't followed once the gap has closed, so how far the bands overlap or have crossed is unknown.", "The remaining notes are on the crystal's structure and ground state.", "The ground state's bands, in r²SCAN+rVV10, touch or overlap only slightly, and that functional can close a real gap."]}, "run_times": {"this_property": ["HSE06 single point with band energies (6 atoms, 147 k-points, bands at 3 k-points): 15 s on 16 vCPUs (AMD EPYC)."]}}